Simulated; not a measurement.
{"formula": "HfCo4Ir", "space_group": "F-43m", "property": "relaxed structure and formation energy", "method": {"name": "r²SCAN", "program": "dft", "known_error": "On magnetic metals in our tests, it missed measured formation enthalpies by 0.08 eV per atom and volumes by 2% on average. Its competing phases and elements may have used any of our builds. Put on one zero, their energies agreed within 0.13 meV per atom in nine of ten, but about one magnetic run in fifty ended in another state."}, "notes": ["A learned potential took the relaxation's first steps, and DFT finished it. No distortion of lower symmetry was looked for, except any that an order of spins or orbitals brings, so the crystal may be unstable against one.", "The values with spin–orbit coupling rest on a further run, with no atom moved and the spins started along c. All the others leave it out.", "The hull is built from a list of measured and predicted phases of these elements, in the same method. Most of those were relaxed by a learned potential and then loosely by DFT, which in a few left the potential's cell as it was.", "In our tests the cohesive energies of 22 transition metals missed by 0.4 eV per atom on average, and a compound carries its elements' errors in proportion.", "The states at the Fermi level are averaged over about 0.1 eV.", "The formation energy is relative to hcp Hf, ferromagnetic fcc Co (lower in r²SCAN than its usual form) and fcc Ir.", "Our list of phases has no other structure of this formula, so none was compared.", "r²SCAN puts the magnetic metals Cr, Fe and Co too low in energy beside many of their compounds, so one that has been made can seem unstable, most of all where that element is among its competing phases. In our tests, the formation energies of CoSb, Co₂P, Zr₂Co, HfCo₂, FeGe, FeSi and Cr₃Si lay about 0.1 to 0.2 eV per atom above measured ones, but those of Pt's alloys with Cr or Fe (CrPt₃, FePt, FePt₃ and Fe₃Pt) lay about as far below.", "r²SCAN can give a metal moments that are too large, or that the real one lacks, and can choose the wrong order."], "structure": {"cell": {"a": 6.737}, "sites": [["Hf", "4a", 0, 0, 0], ["Co", "16e", 0.6252, 0.6252, 0.6252], ["Ir", "4c", 0.25, 0.25, 0.25]], "relaxed_in": "r²SCAN", "before_relaxation": {"source": "a calculated one from the Alexandria database", "space_group": "F-43m", "cell": {"a": 6.765}, "sites": [["Hf", "4a", 0, 0, 0], ["Co", "16e", 0.6244, 0.6244, 0.6244], ["Ir", "4c", 0.25, 0.25, 0.25]]}}, "values": {"formation_energy_eV_per_atom": -0.286, "energy_above_hull_meV_per_atom": 65, "cohesive_energy_eV_per_atom": 5.68, "band_gap_eV": 0.0, "states_at_fermi_level_per_eV_per_atom": 0.72, "unenhanced_sommerfeld_coefficient_mJ_per_K2_per_mol_of_atoms": 1.69, "density_g_per_cm3": 13.18, "volume_Å3_per_atom": 12.74, "magnetic_order": "ferromagnetic", "kind_of_order_is_decided_in_this_method": true, "net_moment_μB_per_formula_unit": 7.17, "formation_energy_with_spin_orbit_eV_per_atom": -0.29, "band_gap_with_spin_orbit_eV": 0.0, "states_at_fermi_level_with_spin_orbit_per_eV_per_atom": 0.81, "dimensions_of_bonding": 3, "is_polar": false, "nearest_neighbours_Å": {"Co–Co": 2.38, "Co–Ir": 2.79, "Hf–Co": 2.79}, "neighbours": {"Hf": "12 Co at 2.79 Å and 4 Ir at 2.92 Å", "Co": "6 Co (3 at 2.38 and 3 at 2.39 Å), 3 Hf at 2.79 Å and 3 Ir at 2.79 Å [icosahedron]", "Ir": "12 Co at 2.79 Å and 4 Hf at 2.92 Å"}, "lowest_mixture_of_other_formulas": [{"formula": "Co", "share_of_atoms": 0.667}, {"formula": "HfIr", "space_group": "Cmcm", "share_of_atoms": 0.333, "formation_energy_eV_per_atom": -1.053, "structure_is_by_analogy": true}], "energy_above_that_mixture_meV_per_atom": 65}, "run_times": {"relaxation_and_ground_state": ["The learned potential PET-OMat, first guess at the structure, which DFT may not use (6 atoms): 10 s on 4 vCPUs (AMD EPYC).", "r²SCAN single point, 11 runs: from 7 s (6 atoms, 8×8×8 k-mesh, light settings) to 52 s (12 atoms, 256 k-points, spin-polarised, light settings) on 4 vCPUs (AMD EPYC), summing to 4.2 min.", "r²SCAN single point, 2 runs (12 atoms, 784 k-points, spin-polarised): 27 to 34 s each on 16 vCPUs (AMD EPYC).", "r²SCAN relaxation (6 atoms, 8×8×8 k-mesh, spin-polarised, 6 steps): 21 s on 4 vCPUs (AMD EPYC).", "r²SCAN relaxation, 3 runs (spin-polarised): from 19 s (12 atoms, 256 k-points, 7 steps) to 26 s (6 atoms, 8×8×8 k-mesh, 6 steps) on 16 vCPUs (AMD EPYC), summing to 68 s.", "r²SCAN single point with band energies (6 atoms, 11×11×11 k-mesh, bands at 108 k-points, spin-polarised): 32 s on 4 vCPUs (AMD EPYC).", "r²SCAN single point with density of states (6 atoms, 6×6×6 k-mesh, 12×12×12 k-mesh for the density of states, spin-polarised): 15 s on 4 vCPUs (AMD EPYC).", "r²SCAN+SOC single point with density of states (6 atoms, 6×6×6 k-mesh, 12×12×12 k-mesh for the density of states): 25 s on 16 vCPUs (AMD EPYC).", "Together these used 63 vCPU-minutes."]}}